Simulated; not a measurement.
{"material": "amorphous SiO₂/largely crystalline HfO₂ with an oxide layer of 50% Sm and 50% Ti", "family": "dipole layers between amorphous silica and largely crystalline hafnia", "design": {"dopant": "Ti", "codopant": "Sm", "share": 50}, "added_cations_1e14_per_cm2": {"Sm": 3.63, "Ti": 3.63}, "method": "Learned potentials made this structure. NEP89 quenched the two films, and PET-MAD relaxed them, and then, with every mass set to 25 u, melted the middle of the stack at 5000 K, held it at 3200 K for 4.5 ps, cooled it to 1400 K in 9 ps and then to 100 K, and relaxed it. r²SCAN in our DFT code at 500 eV (PAW, Γ point, dipole correction) then relaxed it for up to 12 steps, towards 0.12 eV/Å. Atoms tagged 0 stayed where the potentials put them, and those tagged 2 moved as one body. The undoped stacks' and crystalline oxides' values were calculated beforehand in our DFT code, with the same PAW files. A threshold shift is the vacuum step of a blank, which is the same stack with a layer of HfO₂, less this stack's. The learned potential is poor for open 4f shells, so it melted Y in place of Sm, and only the DFT relaxation tells the two apart. There Sm is trivalent, with its 4f electrons held in the core, so their levels are left out of the gap.", "check_against_measurements": "This method missed its check: for six elements, differences between mean shifts were 0.32 V off, where 0.25 was allowed and predicting no change gives 0.44. That supports a large change's direction, and not its size. The other quantities are unchecked. No measured shift was compared for Sm. Measured with Ti alone, in other stacks: about +0.25 V for 1 nm of its oxide (Maeng et al., Applied Physics Letters 96, 082905, 2010).", "limits": "There is no silicon channel, gate metal or fixed charge, and the layer was put at the interface by hand. The potentials have no explicit long-range electrostatics. PET-MAD's energies favour large dipoles more than r²SCAN's do, so it probably exaggerates differences between layers. The slab's free faces can set its gap. The melt's height is fixed by an assumed volume for each oxide, which the added thickness mostly repeats.", "note": "This is one small glass. Its step scatters from glass to glass by 0.6 to 1.2 V, depending on the layer, so only the mean of many is a prediction. A state's shares are as our DFT code divides it among the atoms, and another division would give other shares.", "caution": "Some of these results are doubtful; see the notes after them.", "zero_of_the_shifts": "The blank only adds HfO₂ to HfO₂, which should shift nothing, yet its vacuum step lies 0.26 ± 0.05 V from that of the stack with no layer, for an unknown cause. So the zero of these shifts is unsure by about that much, and those from the blank were mostly more negative than the measured ones. This layer's mean shift is negative from the blank and positive from the stack with no layer, so the calculation doesn't show which way it moves a threshold.", "threshold_shift_of_all_cells_V": {"mean": -0.202, "standard_error": 0.065, "cells": 126, "mean_from_the_stack_with_no_layer": 0.062}, "r2SCAN": {"vacuum_step_hafnia_less_silica_eV": -2.104, "slab_gap_eV": 2.485, "highest_filled_state_shares": {"Si": 0.04, "O": 0.95, "Hf": 0.0, "Ti": 0.0, "Sm": 0.01}, "lowest_empty_state_shares": {"Si": 0.0, "O": 0.2, "Hf": 0.04, "Ti": 0.76, "Sm": 0.0}, "threshold_shift_V": -0.038, "largest_force_left_eV_per_angstrom": 0.103, "dopants": {"Sm": {"effective_coordination_number": 5.1, "oxygen_bond_angstrom": 2.318, "share_of_its_oxygens_on_Si": 0.55, "share_of_its_oxygens_on_Hf": 0.59}, "Ti": {"effective_coordination_number": 4.17, "oxygen_bond_angstrom": 1.856, "share_of_its_oxygens_on_Si": 0.12, "share_of_its_oxygens_on_Hf": 0.75}}, "Si_O_Si_bridges": 41, "oxygens_on_one_Si": 14, "O_O_bonds": 0}, "structure_from_the_learned_potentials": {"cell_angstrom": [10.5, 10.5, 29.0], "elements": "Si Si O O O Si O Si Si O O Si O O Si O O O O O O Si O O Si Si Si Si O O O Si O O O O Si O Si O O O O O Si O O O Si O O Si O Si O O Si O O O Si O Si O O O O O Si O Si O Hf O Hf O O O O O O O O O Hf Hf Hf Hf O O O O O O O Hf Hf Hf O O O O O Hf Hf O O O O Hf O Hf O O O Hf O Hf Hf O Hf O O Hf O O O O Hf Hf Hf O Hf O O O O O Hf O Hf O O O O O O O Ti Ti O O O O O Ti Sm O Sm O O O Sm Sm O Ti", "tags": "1101001110111000010010110100001001100010000000110111110001011111001110111111111111212121212221121122212222212222121221221212122121211121211112221111111111111111111111", "positions_angstrom": [[4.164, 3.043, 16.599], [5.786, 7.551, 9.434], [6.332, 1.3, 5.082], [4.523, 2.616, 11.184], [5.314, 8.679, 8.29], [4.929, 1.329, 5.936], [6.581, 1.867, 9.745], [7.49, 3.163, 10.089], [1.304, 2.65, 12.71], [9.841, 3.925, 6.809], [2.322, 6.827, 15.977], [9.316, 9.755, 10.018], [1.668, 4.161, 12.315], [1.359, 10.039, 5.329], [8.41, 9.022, 7.276], [3.289, 8.158, 5.509], [5.456, 6.79, 6.305], [10.208, 6.834, 14.248], [3.045, 9.826, 7.522], [9.927, 9.384, 6.847], [4.524, 6.647, 9.859], [8.284, 3.799, 7.271], [0.807, 1.92, 11.328], [9.767, 0.737, 9.489], [10.483, 0.13, 5.974], [8.72, 6.476, 13.64], [7.74, 1.018, 5.856], [6.879, 6.454, 7.0], [4.402, 2.863, 6.016], [0.426, 1.409, 6.844], [8.915, 2.747, 10.858], [3.821, 6.833, 6.288], [3.861, 0.31, 5.246], [4.158, 5.034, 12.108], [5.983, 3.66, 13.381], [8.003, 7.577, 6.671], [0.567, 2.962, 7.235], [3.082, 6.84, 7.766], [10.324, 2.124, 10.081], [7.867, 2.301, 6.843], [8.279, 9.181, 8.868], [9.19, 0.723, 5.103], [6.716, 6.516, 8.619], [3.444, 5.372, 5.662], [4.472, 10.071, 8.295], [1.948, 3.514, 6.661], [2.865, 8.251, 20.277], [4.362, 0.253, 9.769], [2.856, 9.693, 5.891], [8.296, 9.895, 11.296], [6.61, 4.146, 11.015], [3.459, 5.805, 8.971], [3.824, 4.439, 15.914], [6.063, 0.112, 13.383], [8.104, 3.951, 8.863], [0.556, 2.949, 8.853], [3.469, 4.04, 6.611], [2.213, 9.578, 13.399], [7.447, 10.14, 6.638], [7.197, 1.09, 14.028], [5.26, 3.865, 11.956], [5.881, 0.527, 11.838], [2.568, 5.366, 11.716], [0.057, 8.876, 10.448], [3.98, 4.497, 8.116], [5.157, 0.792, 7.469], [2.404, 5.299, 10.066], [6.437, 8.096, 10.794], [5.282, 1.306, 10.591], [7.414, 4.981, 6.575], [7.475, 8.648, 11.921], [8.561, 7.513, 12.359], [6.588, 4.106, 18.446], [9.182, 0.749, 16.264], [7.064, 8.052, 16.278], [5.725, 2.791, 16.107], [9.322, 7.682, 20.209], [2.086, 6.751, 12.275], [5.657, 5.537, 19.633], [3.447, 0.198, 18.782], [5.958, 2.789, 20.29], [8.646, 4.995, 13.115], [2.336, 9.577, 23.909], [2.238, 5.423, 19.678], [2.334, 2.892, 22.384], [1.932, 0.264, 17.291], [5.834, 8.141, 22.389], [7.389, 6.822, 19.776], [4.085, 6.738, 21.903], [8.944, 10.472, 19.329], [9.336, 9.573, 23.914], [7.584, 9.26, 22.097], [2.334, 1.516, 23.856], [0.761, 9.121, 16.808], [2.254, 2.361, 20.23], [4.086, 0.227, 23.481], [0.437, 6.414, 16.103], [7.217, 1.375, 16.084], [2.335, 6.767, 23.859], [0.585, 9.26, 22.094], [0.588, 6.739, 21.902], [5.698, 8.058, 20.314], [0.584, 4.01, 22.091], [5.835, 2.893, 22.384], [7.586, 0.226, 23.482], [2.332, 4.325, 23.91], [7.583, 6.74, 21.903], [4.195, 7.88, 18.221], [4.084, 1.489, 21.9], [7.585, 5.476, 23.482], [0.587, 1.488, 21.898], [9.335, 2.892, 22.383], [9.272, 2.508, 20.271], [5.836, 4.321, 23.913], [7.63, 8.022, 18.232], [4.084, 5.476, 23.485], [7.586, 1.488, 21.899], [3.838, 6.427, 19.811], [0.586, 5.476, 23.481], [9.335, 6.763, 23.857], [9.766, 8.788, 18.333], [4.085, 4.011, 22.096], [8.467, 2.996, 15.452], [9.335, 8.142, 22.388], [6.63, 5.418, 17.036], [4.088, 9.263, 22.092], [9.335, 1.512, 23.852], [0.022, 6.848, 18.045], [2.336, 8.143, 22.387], [7.497, 1.191, 19.829], [0.586, 0.227, 23.48], [1.084, 0.759, 15.424], [4.167, 1.864, 19.728], [4.707, 0.256, 14.179], [5.834, 9.57, 23.918], [3.181, 1.791, 16.467], [9.336, 4.323, 23.911], [5.636, 0.224, 19.881], [10.39, 2.568, 15.865], [6.637, 9.963, 16.313], [0.376, 1.388, 19.726], [5.836, 1.511, 23.851], [7.586, 4.011, 22.094], [5.832, 6.762, 23.859], [4.488, 3.246, 18.252], [5.165, 7.377, 15.597], [2.536, 1.877, 13.362], [0.886, 10.072, 19.06], [4.336, 9.242, 19.607], [2.864, 0.339, 14.345], [0.318, 4.488, 16.256], [8.272, 5.093, 19.312], [9.077, 8.448, 16.272], [7.549, 6.722, 14.738], [6.665, 9.091, 13.262], [10.113, 9.891, 15.408], [0.665, 8.32, 12.444], [3.23, 9.642, 16.087], [8.296, 2.974, 13.236], [0.034, 2.666, 13.769], [9.897, 9.653, 13.741], [7.363, 2.178, 18.094], [5.709, 5.106, 15.095], [0.102, 5.696, 19.844], [0.663, 1.947, 17.821], [3.655, 7.929, 16.382]]}, "structure_after_r2SCAN": {"cell_angstrom": [10.5, 10.5, 29.0], "elements": "Si Si O O O Si O Si Si O O Si O O Si O O O O O O Si O O Si Si Si Si O O O Si O O O O Si O Si O O O O O Si O O O Si O O Si O Si O O Si O O O Si O Si O O O O O Si O Si O Hf O Hf O O O O O O O O O Hf Hf Hf Hf O O O O O O O Hf Hf Hf O O O O O Hf Hf O O O O Hf O Hf O O O Hf O Hf Hf O Hf O O Hf O O O O Hf Hf Hf O Hf O O O O O Hf O Hf O O O O O O O Ti Ti O O O O O Ti Sm O Sm O O O Sm Sm O Ti", "tags": "1101001110111000010010110100001001100010000000110111110001011111001110111111111111212121212221121122212222212222121221221212122121211121211112221111111111111111111111", "positions_angstrom": [[4.028, 2.896, 16.685], [5.777, 7.548, 9.422], [6.332, 1.3, 5.082], [4.464, 2.592, 11.076], [5.314, 8.679, 8.29], [4.929, 1.329, 5.936], [6.59, 1.834, 9.699], [7.506, 3.118, 10.068], [1.273, 2.678, 12.789], [9.841, 3.925, 6.809], [2.154, 6.737, 16.05], [9.339, 9.706, 10.011], [1.666, 4.18, 12.373], [1.359, 10.039, 5.329], [8.41, 9.022, 7.276], [3.289, 8.158, 5.509], [5.456, 6.79, 6.305], [10.069, 6.714, 14.338], [3.045, 9.826, 7.522], [9.927, 9.384, 6.847], [4.523, 6.636, 9.858], [8.284, 3.799, 7.271], [0.8, 1.958, 11.387], [9.849, 0.685, 9.534], [10.483, 0.13, 5.974], [8.567, 6.432, 13.731], [7.74, 1.018, 5.856], [6.879, 6.454, 7.0], [4.402, 2.863, 6.016], [0.426, 1.409, 6.844], [8.93, 2.703, 10.822], [3.821, 6.833, 6.288], [3.861, 0.31, 5.246], [4.176, 4.987, 12.095], [5.833, 3.445, 13.385], [8.003, 7.577, 6.671], [0.567, 2.962, 7.235], [3.082, 6.84, 7.766], [10.359, 2.104, 10.092], [7.867, 2.301, 6.843], [8.279, 9.181, 8.868], [9.19, 0.723, 5.103], [6.716, 6.516, 8.619], [3.444, 5.372, 5.662], [4.472, 10.071, 8.295], [1.948, 3.514, 6.661], [2.668, 8.097, 20.409], [4.396, 0.194, 9.798], [2.856, 9.693, 5.891], [8.346, 9.831, 11.322], [6.634, 4.025, 11.083], [3.453, 5.803, 8.972], [3.672, 4.297, 16.021], [5.986, 0.075, 13.398], [8.104, 3.951, 8.863], [0.556, 2.949, 8.853], [3.469, 4.04, 6.611], [2.067, 9.624, 13.447], [7.447, 10.14, 6.638], [7.098, 0.964, 14.176], [5.217, 3.765, 11.939], [5.955, 0.67, 11.891], [2.588, 5.352, 11.731], [0.048, 8.768, 10.402], [3.98, 4.497, 8.116], [5.157, 0.792, 7.469], [2.4, 5.302, 10.083], [6.437, 8.098, 10.773], [5.3, 1.292, 10.57], [7.414, 4.981, 6.575], [7.456, 8.614, 11.921], [8.48, 7.437, 12.413], [6.404, 3.984, 18.504], [9.069, 0.652, 16.429], [6.915, 7.959, 16.411], [5.6, 2.675, 16.209], [9.11, 7.532, 20.349], [2.18, 6.745, 12.332], [5.461, 5.408, 19.68], [3.258, 0.069, 18.896], [5.76, 2.632, 20.428], [8.375, 4.941, 13.263], [2.13, 9.384, 24.046], [2.106, 5.252, 19.783], [2.128, 2.7, 22.52], [1.775, 0.151, 17.376], [5.627, 7.948, 22.526], [7.192, 6.684, 19.898], [3.878, 6.545, 22.04], [8.752, 10.332, 19.477], [9.129, 9.38, 24.05], [7.378, 9.067, 22.233], [2.127, 1.324, 23.992], [0.638, 9.0, 16.918], [2.059, 2.2, 20.375], [3.88, 0.034, 23.617], [0.267, 6.354, 16.221], [7.118, 1.274, 16.207], [2.128, 6.574, 23.995], [0.378, 9.067, 22.23], [0.381, 6.546, 22.039], [5.488, 7.893, 20.444], [0.378, 3.817, 22.227], [5.628, 2.7, 22.52], [7.379, 0.033, 23.618], [2.126, 4.132, 24.047], [7.376, 6.547, 22.039], [3.991, 7.785, 18.331], [3.877, 1.296, 22.036], [7.379, 5.284, 23.619], [0.381, 1.295, 22.034], [9.128, 2.699, 22.52], [9.086, 2.372, 20.405], [5.63, 4.128, 24.049], [7.452, 7.88, 18.362], [3.878, 5.284, 23.621], [7.38, 1.295, 22.036], [3.661, 6.296, 19.929], [0.379, 5.283, 23.618], [9.129, 6.57, 23.993], [9.606, 8.66, 18.469], [3.879, 3.818, 22.232], [8.372, 2.87, 15.524], [9.128, 7.949, 22.524], [6.518, 5.285, 17.099], [3.881, 9.07, 22.229], [9.128, 1.319, 23.989], [-0.113, 6.758, 18.179], [2.129, 7.95, 22.523], [7.313, 1.067, 19.95], [0.379, 0.034, 23.616], [0.933, 0.67, 15.518], [3.98, 1.718, 19.852], [4.596, 0.139, 14.142], [5.628, 9.378, 24.054], [3.064, 1.634, 16.496], [9.129, 4.13, 24.047], [5.448, 0.078, 19.987], [10.28, 2.499, 15.947], [6.525, 9.868, 16.45], [0.192, 1.251, 19.833], [5.629, 1.318, 23.987], [7.379, 3.818, 22.23], [5.626, 6.569, 23.995], [4.32, 3.05, 18.344], [5.017, 7.298, 15.735], [2.486, 1.901, 13.482], [0.701, 9.953, 19.169], [4.135, 9.103, 19.721], [2.773, 0.326, 14.424], [0.141, 4.426, 16.411], [8.046, 4.946, 19.416], [8.954, 8.312, 16.427], [7.405, 6.761, 14.81], [6.581, 9.07, 13.206], [9.968, 9.791, 15.539], [0.58, 8.232, 12.476], [3.085, 9.557, 16.144], [8.189, 2.823, 13.214], [0.006, 2.69, 13.854], [9.73, 9.549, 13.877], [7.215, 2.063, 18.22], [5.568, 4.993, 15.092], [-0.104, 5.455, 19.948], [0.542, 1.842, 17.94], [3.488, 7.845, 16.472]]}, "notes_on_the_results": {"known_limit": "Where our DFT code holds a lanthanide's 4f shell in the core, it uses pslibrary's PAW files with an added f projector. That projector was set by agreement with VASP, so a repeat in VASP isn't wholly independent. "}, "run_times": ["melt and quench of 2 cells with the learned potential PET-MAD, 64 runs (166 atoms): 2,433 to 7,972 s each on 4 vCPUs (AMD EPYC, Intel Xeon).", "r²SCAN relaxation in our DFT code, 128 runs (166 atoms): 126 to 1,040 s each on 16 vCPUs (AMD EPYC, Intel Xeon).", "HSE06 single point in our DFT code, 4 runs (166 atoms): 474 to 921 s each on 16 vCPUs (AMD EPYC)."]}